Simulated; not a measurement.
{"formula": "La2Pd6SnB", "space_group": "R-3m", "property": "orbital make-up of the electronic states", "method": {"name": "r²SCAN, with Löwdin's projections of the states", "program": "our DFT code", "known_error": "In our tests on 61 crystals, our DFT code and VASP agreed within 0.05 eV on a centre and 1 point on a share nine times in ten, but another choice of orbitals often changes a share by 10 to 60% of itself, and typically moves a centre by 0.1 eV, or by 0.3 for an early metal's d and 0.7 for a metal's p."}, "notes": ["Our DFT code projects the states on free atoms' orbitals, made orthogonal by Löwdin's method, and our own script averages over energy, so counts and shares are approximate.", "A shell's centre is the mean energy of the middle 80% of its filled states, over all its element's atoms, and its marks are the means around their 10% and 90% points. Its count includes its share of the bonds, so a formally empty shell has one too.", "Energies are from the Fermi level, and states are counted down to −12 eV, or −17 for La 5d, Sn 5s, Sn 5p and B 2p. A shell may have gaps between its marks, so its centre is a mean and needn't be a level. Weight in a distant band can pull a mark far out, and the centre too.", "Densities of states are of both spins, and are converged to about 5%, except beside narrow peaks and in dips. Those at the Fermi level are averaged over about 0.1 eV, so beside a steep edge they take in its tail.", "The rest of the states lies in shells that aren't named, such as most elements' outer s, or in no orbital, as between the atoms. Most metals' empty p shells aren't projected on, so their neighbours' counts and shares take in part of that weight.", "The d shell of La is wide enough to take in part of the neighbours' states, so its weight in the filled states and at the Fermi level can be too high.", "The f shell of La is empty in the free atom, so its count is mixed in from other states, and its weight in the filled states and at the Fermi level depends much on the projection.", "These states are calculated without spin–orbit coupling, which would split Sn 5p."], "structure": {"cell": {"a": 5.807, "c": 20.012}, "sites": [["La", "6c", 0, 0, 0.2674], ["Pd", "18h", 0.1637, 0.8363, 0.1072], ["Sn", "3a", 0, 0, 0], ["B", "3b", 0, 0, 0.5]], "relaxed_in": "r²SCAN", "starting_structure": "a calculated one from the Alexandria database"}, "values": {"filled_shells": {"La 5d": {"electrons_per_atom": 1.9, "centre_eV": -2.68, "lower_mark_eV": -5.3, "upper_mark_eV": -0.3}, "La 4f": {"electrons_per_atom": 0.2, "centre_eV": -2.4, "lower_mark_eV": -4.3, "upper_mark_eV": -0.3}, "Pd 4d": {"electrons_per_atom": 9.2, "centre_eV": -3.3, "lower_mark_eV": -5.1, "upper_mark_eV": -2.0}, "Sn 5s": {"electrons_per_atom": 1.3, "centre_eV": -8.0, "lower_mark_eV": -8.8, "upper_mark_eV": -3.7}, "Sn 5p": {"electrons_per_atom": 2.9, "centre_eV": -2.7, "lower_mark_eV": -5.1, "upper_mark_eV": -0.3}, "B 2p": {"electrons_per_atom": 2.5, "centre_eV": -4.5, "lower_mark_eV": -6.2, "upper_mark_eV": -0.7}}, "states_at_the_fermi_level_per_eV_per_atom": 0.68, "mean_states_per_eV_per_atom_in_ranges_from_the_fermi_level": {"−1.5 to 0 eV": 0.39, "−0.3 to 0 eV": 0.52, "0 to 0.3 eV": 0.42, "0 to 1.5 eV": 0.39}, "shares_at_the_fermi_level_percent": {"Pd 4d": 32, "La 5d": 25, "Sn 5p": 21, "B 2p": 6, "La 4f": 3, "the rest": 13}, "states_at_the_fermi_level_per_eV_per_atom_of_its_element": {"La 5d": 0.86, "La 4f": 0.087, "Pd 4d": 0.37, "Sn 5s": 0.018, "Sn 5p": 1.42, "B 2p": 0.41}}, "ground_state": {"method": "r²SCAN", "program": "our DFT code", "energy_above_hull_meV_per_atom": 55, "magnetic_order": "none"}, "notes_on_the_results": {"notes": ["Within 1.5 eV of the Fermi level the density of states, per eV and atom and averaged over about 0.1 eV, is highest (0.68) at the Fermi level. It stays above half of that from −0.28 to +0.18 eV. Within 1.5 eV of the Fermi level it is lowest (0.22) at +0.85 eV."]}, "run_times": {"this_property": ["Our DFT code, r²SCAN single point with density of states (10 atoms, 7×7×7 k-mesh, 14×14×14 k-mesh for the density of states): 21 s on 16 vCPUs (AMD EPYC)."]}}